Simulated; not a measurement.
{"formula": "YPtSb", "space_group": "F-43m", "property": "relaxed structure and ground state", "method": {"name": "PBEsol", "program": "VASP 6.6.1", "in_general": "The crystal is relaxed with density functional theory in VASP, a plane-wave PAW code, using PBEsol, a GGA functional, with spin. DFT starts from a learned potential's guess (PET-MAD or PET-OMat) where that lies near the starting structure, and from the starting structure too where the guess goes far. A few collinear magnetic orders are tried wherever a moment survives, and the relaxation keeps the starting symmetry unless such an order lowers it. All this is at 0 K, for perfectly ordered crystals, without zero-point energy, spin–orbit coupling, a Hubbard U or long-range dispersion forces. VASP gives the energies, forces and stresses, and our own optimiser moves the atoms and the cell, with the stress corrected for the finite cutoff."}, "structure": {"cell": {"a": 6.528}, "sites": [["Y", "4a", 0, 0, 0], ["Pt", "4c", 0.25, 0.25, 0.25], ["Sb", "4b", 0.5, 0.5, 0.5]], "relaxed_in": "PBEsol", "starting_structure": "a measured one from the Crystallography Open Database", "before_relaxation": {"space_group": "F-43m", "cell": {"a": 6.516}, "sites": [["Y", "4a", 0, 0, 0], ["Pt", "4c", 0.25, 0.25, 0.25], ["Sb", "4b", 0.5, 0.5, 0.5]]}}, "values": {"volume_Å3_per_atom": 23.18, "density_g_per_cm3": 9.69, "formation_energy_eV_per_atom": -1.232, "band_gap_eV": 0.34, "least_direct_gap_eV": 0.34, "magnetic_order": "none"}, "measured": ["Measured at an unlisted temperature: a = 6.516 Å (Proc. Rare Earth Res. Conf., 11th 2, 642, 1974; COD 1537831). The relaxed volume is 0.6% larger."], "notes_on_the_results": {"notes": ["Relaxed YPtSb: space group F-43m, 3 atoms in the primitive cell, 23.18 Å³ per atom, 9.69 g/cm³", "Neighbours: Y has 4 Pt at 2.83 Å and 6 Sb at 3.26 Å. Pt has 4 Sb at 2.83 Å and 4 Y at 2.83 Å. Sb has 4 Pt at 2.83 Å and 6 Y at 3.26 Å.", "Formation energy: −1.232 eV per atom, from hcp Y (space group P6_3/mmc), fcc Pt (space group Fm-3m) and rhombohedral Sb (space group R-3m).", "Magnetism: no moments survive from a start with parallel spins.", "Band gap (PBEsol): 0.34 eV, direct, at Γ."]}, "run_times": {"this_calculation": ["VASP, PBEsol single point, 3 runs (3 atoms): from 13 s (7×7×7 k-mesh) to 17 s (4×4×4 k-mesh, spin-polarised, light settings) on 16 vCPUs, summing to 46 s.", "The learned potential PET-OMat, finite-difference Hessian to precondition DFT's relaxation (3 atoms): 11 s on 4 vCPUs (AMD EPYC).", "VASP, PBEsol relaxation (3 atoms, 5×5×5 k-mesh, 3 steps): 22 s on 16 vCPUs (AMD EPYC).", "VASP, PBEsol single point with band energies (3 atoms, 7×7×7 k-mesh, bands at 76 k-points): 24 s on 16 vCPUs (AMD EPYC).", "Together these used 25 vCPU-minutes."]}}